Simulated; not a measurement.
{"formula": "C10H12N8O4", "space_group": "C2/c", "property": "orbital make-up of the electronic states", "method": {"name": "r²SCAN+rVV10, with Löwdin's projections of the states", "program": "our DFT code", "known_error": "In our tests on 61 crystals, our DFT code and VASP agreed within 0.05 eV on a centre and 1 point on a share nine times in ten, but another choice of orbitals often changes a share by 10 to 60% of itself, and typically moves a centre by 0.1 eV, or by 0.3 for an early metal's d and 0.7 for a metal's p."}, "notes": ["Our DFT code projects the states on free atoms' orbitals, made orthogonal by Löwdin's method, and our own script averages over energy, so counts and shares are approximate.", "A shell's centre is the mean energy of the middle 80% of its filled states, over all its element's atoms, and its marks are the means around their 10% and 90% points. Its count includes its share of the bonds, so a formally empty shell has one too.", "Energies are from the valence-band top, and states are counted down to −12 eV. A shell may have gaps between its marks, so its centre is a mean and needn't be a level. Weight in a distant band can pull a mark far out, and the centre too.", "The shares of the highest filled and the lowest empty state are means over any states that are degenerate with them. Those within 0.3 eV can differ, since a flatter band nearby can outweigh that state.", "The rest of the states lies in shells that aren't named, such as most elements' outer s, or in no orbital, as between the atoms.", "The remaining notes are on the crystal's structure and ground state.", "In a crystal of molecules, the gap in r²SCAN+rVV10 was typically 35 to 45% narrower than by G₀W₀ in our tests."], "caution": "Some of these results are doubtful; see the notes after them.", "structure": {"cell": {"a": 19.401, "b": 3.531, "c": 20.272, "beta": 113.25}, "sites": [["C", "8f", 0.1115, 0.01, 0.3948], ["C", "8f", 0.1134, 0.4101, 0.6802], ["C", "8f", 0.18, 0.1188, 0.9466], ["C", "8f", 0.1943, 0.0565, 0.0202], ["C", "8f", 0.2316, 0.3005, 0.9229], ["H", "8f", 0.0227, 0.369, 0.1002], ["H", "8f", 0.0412, 0.3538, 0.2178], ["H", "8f", 0.089, 0.4114, 0.5733], ["H", "8f", 0.1247, 0.4591, 0.7834], ["H", "8f", 0.1954, 0.1375, 0.6584], ["H", "8f", 0.207, 0.1497, 0.7482], ["O", "8f", 0.151, 0.1123, 0.5413], ["O", "8f", 0.2206, 0.3522, 0.859], ["N", "8f", 0.0549, 0.1167, 0.3522], ["N", "8f", 0.0702, 0.481, 0.6117], ["N", "8f", 0.0906, 0.492, 0.2314], ["N", "8f", 0.1802, 0.2452, 0.6974]], "relaxed_in": "r²SCAN+rVV10", "starting_structure": "a measured one from the Crystallography Open Database"}, "values": {"filled_shells": {"C 2p": {"electrons_per_atom": 2.3, "centre_eV": -5.82, "lower_mark_eV": -10.4, "upper_mark_eV": -1.5}, "H 1s": {"electrons_per_atom": 0.5, "centre_eV": -7.95, "lower_mark_eV": -10.7, "upper_mark_eV": -6.3}, "O 2p": {"electrons_per_atom": 4.7, "centre_eV": -3.36, "lower_mark_eV": -7.1, "upper_mark_eV": -0.5}, "N 2p": {"electrons_per_atom": 4.0, "centre_eV": -4.92, "lower_mark_eV": -9.7, "upper_mark_eV": -1.0}}, "shares_within_0.3_eV_of_the_valence_band_top_percent": {"C 2p": 49, "O 2p": 28, "N 2p": 22, "the rest": 1}, "shares_within_0.3_eV_of_the_conduction_band_bottom_percent": {"C 2p": 51, "O 2p": 45, "N 2p": 1, "the rest": 3}, "shares_of_the_highest_filled_state_percent": {"C 2p": 52, "O 2p": 26, "N 2p": 21, "the rest": 1}, "shares_of_the_lowest_empty_state_percent": {"C 2p": 53, "O 2p": 44, "N 2p": 1, "the rest": 2}}, "ground_state": {"method": "r²SCAN+rVV10", "program": "our DFT code", "energy_above_hull_meV_per_atom": 148, "magnetic_order": "none"}, "notes_on_the_results": {"notes": ["What a shell has below the lowest energy that is counted, as in the 2s bands of N, O and F, is left out, so its count can be short. That limit may run through a band here, so the marks and centres of C 2p and H 1s may depend on it."]}, "run_times": {"this_property": ["Our DFT code, r²SCAN+rVV10 single point with density of states (68 atoms, 7×7×7 k-mesh, 16×16×16 k-mesh for the density of states): 16 min on 16 vCPUs (AMD EPYC)."]}}